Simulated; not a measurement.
{"formula": "Cu4Se3Br", "space_group": "Pmn2_1", "property": "plasma frequency and Fermi velocity", "method": {"name": "r²SCAN", "program": "The DFT code and BoltzTraP2 26.3.1", "known_error": "In our tests on 28 metals, its plasma frequencies missed the measured ones by 13% in the median and were mostly too high, most of all in the magnets Fe and FeSn, at 1.7 and 2.6 times the measured."}, "notes": ["BoltzTraP2 interpolated the bands from 742 irreducible k-points. The sums over the Fermi surface are at 300 K, without spin–orbit coupling. The plasma frequency is Drude's, unscreened. All electrons are taken to have one mean free path λ, which isn't calculated. Correlations that make electrons heavier are left out.", "The remaining notes are on the crystal's structure and ground state.", "r²SCAN binds monovalent Cu in halides too weakly against divalent Cu and the metal, by 0.3 to 0.5 eV for each Cu atom in our tests against measurement. So it makes the real CuCl, CuBr and CuI unstable, and halides with less Cu too stable."], "values": {"plasma_frequency_eV": 2.63, "rms_fermi_velocity_1e5_m_per_s": 2.87, "resistivity_times_mean_free_path_1e-16_ohm_m2": 23.0, "lowest_plasma_frequency_eV": 2.27, "highest_plasma_frequency_eV": 3.2, "resistivity_times_mean_free_path_along_best_axis_1e-16_ohm_m2": 15.8, "resistivity_times_mean_free_path_along_worst_axis_1e-16_ohm_m2": 32.7}, "structure": {"cell": {"a": 7.593, "b": 6.719, "c": 6.567}, "sites": [["Cu", "2a", 0, 0.1606, 0], ["Cu", "2a", 0, 0.8104, 0.4632], ["Cu", "4b", 0.2369, 0.6578, 0.9614], ["Se", "2a", 0, 0.8284, 0.1074], ["Se", "4b", 0.2489, 0.3385, 0.1066], ["Br", "2a", 0, 0.1586, 0.6097]], "relaxed_in": "r²SCAN", "starting_structure": "a calculated one from the Alexandria database"}, "ground_state": {"method": "r²SCAN", "program": "dft", "energy_above_hull_meV_per_atom": 24, "magnetic_order": "none"}, "notes_on_the_results": {"notes": ["The plasma frequency is 3.20 eV along c, 2.33 along a and 2.27 along b, with a root mean square of 2.63. On their own k-mesh, these sums have 0.68 states per eV and atom at the Fermi level.", "The resistivity times λ is 15.8 × 10⁻¹⁶ Ω m² along c, 27.3 along a and 32.7 along b, with a harmonic mean of 23.0."]}, "run_times": {"this_property": ["r²SCAN single point with band energies, 8 runs (16 atoms, 150 k-points): from 31 s (bands at 50 k-points) to 3.2 min (bands at 320 k-points) on 16 vCPUs (Intel Xeon), summing to 15 min.", "BoltzTraP2, band interpolation and Boltzmann transport, 4 runs (16 atoms, 9 bands): from 2 s (112 irreducible k-points) to 5 s (742 irreducible k-points) on 4 vCPUs (AMD EPYC), summing to 14 s.", "Together these used 4.0 vCPU-hours."]}}